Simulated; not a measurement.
{"formula": "Sn(SeO3)2", "space_group": "P2_1/c", "property": "Raman spectrum", "method": {"name": "harmonic modes at Γ, from force constants, Born charges and Raman tensors by perturbation theory in r²SCAN, with Placzek's formula for a powder's areas at 532 nm and 300 K, off resonance", "program": "The DFT code, with our own scripts for the modes, their symmetries and their areas", "known_error": "In our tests on 40 insulators, half of 110 measured Raman lines were met within 1.4%, and nine in ten within 7%; the line of largest area was the one that is measured strongest in 8 of 10 crystals (whose spectra we took from memory), and no efficiency was set against a measured one."}, "notes": ["Strongest means of largest area. Widths aren't calculated, and a narrow line may stand taller.", "Only a few kinds of bond are examined in naming a mode's motion, so it may also stretch others.", "The values leave out spin–orbit coupling.", "The remaining notes are on the crystal's structure and ground state.", "The gap in r²SCAN is typically 20 to 30% too narrow, by our tests."], "caution": "Some of these results are doubtful; see the notes after them.", "structure": {"cell": {"a": 4.811, "b": 8.594, "c": 7.036, "beta": 111.43}, "sites": [["Sn", "2a", 0, 0, 0], ["Se", "4e", 0.3616, 0.1509, 0.6883], ["O", "4e", 0.0827, 0.0646, 0.7433], ["O", "4e", 0.2782, 0.1567, 0.1984], ["O", "4e", 0.3493, 0.6538, 0.5794]], "relaxed_in": "r²SCAN", "starting_structure": "a calculated one from the Materials Project"}, "values": {"lines_allowed_by_symmetry": 24, "strongest_line_cm-1": 409, "strongest_line_percent_of_area": 26, "strongest_line_efficiency_1e-9_per_cm_per_sr": 190, "total_efficiency_1e-9_per_cm_per_sr": 750, "lines": [{"frequency_cm-1": 34, "symmetry": "Bg", "area_percent_of_strongest": null, "kinetic_energy_and_motion": "O 95%; turns SeO₃ groups"}, {"frequency_cm-1": 50, "symmetry": "Ag", "area_percent_of_strongest": null, "kinetic_energy_and_motion": "Se 63%, O 37%; shifts SeO₃ groups"}, {"frequency_cm-1": 96, "symmetry": "Ag", "area_percent_of_strongest": 5, "kinetic_energy_and_motion": "O 67%, Se 33%; shifts SeO₃ groups"}, {"frequency_cm-1": 124, "symmetry": "Bg", "area_percent_of_strongest": 3, "kinetic_energy_and_motion": "Se 52%, O 48%; shifts SeO₃ groups"}, {"frequency_cm-1": 144, "symmetry": "Bg", "area_percent_of_strongest": "<1", "kinetic_energy_and_motion": "Se 73%, O 27%; shifts SeO₃ groups"}, {"frequency_cm-1": 161, "symmetry": "Ag", "area_percent_of_strongest": 10, "kinetic_energy_and_motion": "Se 62%, O 38%; shifts SeO₃ groups"}, {"frequency_cm-1": 170, "symmetry": "Bg", "area_percent_of_strongest": 9, "kinetic_energy_and_motion": "Se 66%, O 34%; shifts SeO₃ groups"}, {"frequency_cm-1": 179, "symmetry": "Ag", "area_percent_of_strongest": 4, "kinetic_energy_and_motion": "O 74%, Se 26%"}, {"frequency_cm-1": 262, "symmetry": "Bg", "area_percent_of_strongest": 2, "kinetic_energy_and_motion": "O 84%, Se 16%; turns SeO₃ groups"}, {"frequency_cm-1": 270, "symmetry": "Ag", "area_percent_of_strongest": 42, "kinetic_energy_and_motion": "O 64%, Se 36%; turns SeO₃ groups"}, {"frequency_cm-1": 331, "symmetry": "Ag", "area_percent_of_strongest": 8, "kinetic_energy_and_motion": "O 84%, Se 16%; bends SeO₃ groups"}, {"frequency_cm-1": 336, "symmetry": "Bg", "area_percent_of_strongest": 3, "kinetic_energy_and_motion": "O 79%, Se 21%; bends SeO₃ groups"}, {"frequency_cm-1": 359, "symmetry": "Ag", "area_percent_of_strongest": 4, "kinetic_energy_and_motion": "O 94%; turns SeO₃ groups"}, {"frequency_cm-1": 379, "symmetry": "Bg", "area_percent_of_strongest": 6, "kinetic_energy_and_motion": "O 85%; turns SeO₃ groups"}, {"frequency_cm-1": 401, "symmetry": "Bg", "area_percent_of_strongest": 2, "kinetic_energy_and_motion": "O 96%; bends SeO₃ groups"}, {"frequency_cm-1": 409, "symmetry": "Ag", "area_percent_of_strongest": 100, "kinetic_energy_and_motion": "O 96%; bends SeO₃ groups"}, {"frequency_cm-1": 510, "symmetry": "Ag", "area_percent_of_strongest": 81, "kinetic_energy_and_motion": "O 82%, Se 18%; bends SeO₃ groups"}, {"frequency_cm-1": 549, "symmetry": "Bg", "area_percent_of_strongest": 4, "kinetic_energy_and_motion": "O 85%; bends SeO₃ groups"}, {"frequency_cm-1": 665, "symmetry": "Ag", "area_percent_of_strongest": 24, "kinetic_energy_and_motion": "O 86%; stretches Se–O antisymmetrically"}, {"frequency_cm-1": 681, "symmetry": "Bg", "area_percent_of_strongest": 14, "kinetic_energy_and_motion": "O 84%, Se 16%; stretches Se–O antisymmetrically"}, {"frequency_cm-1": 690, "symmetry": "Ag", "area_percent_of_strongest": 20, "kinetic_energy_and_motion": "O 86%; stretches Se–O antisymmetrically"}, {"frequency_cm-1": 852, "symmetry": "Bg", "area_percent_of_strongest": 6, "kinetic_energy_and_motion": "O 92%; stretches Se–O symmetrically"}, {"frequency_cm-1": 870, "symmetry": "Bg", "area_percent_of_strongest": 6, "kinetic_energy_and_motion": "O 88%; stretches Se–O antisymmetrically"}, {"frequency_cm-1": 888, "symmetry": "Ag", "area_percent_of_strongest": 34, "kinetic_energy_and_motion": "O 94%; stretches Se–O symmetrically"}], "optical_modes_by_where_symmetry_allows_them": {"Raman": "12Ag + 12Bg", "infrared": "14Au + 13Bu"}, "mean_electronic_permittivity": 3.35}, "ground_state": {"method": "r²SCAN", "program": "dft", "energy_above_hull_meV_per_atom": 0, "magnetic_order": "none"}, "notes_on_the_results": {"notes": ["Its lines under 50 cm⁻¹ aren't counted among the strongest, in the shares or in the efficiencies. They lie close to the laser's own line, and their areas go nearly as the inverse square of an unsure frequency. As calculated, and in percent of the strongest line above 50 cm⁻¹, those areas are 5 at 34 and 14 at 50 cm⁻¹.", "The line at 510 cm⁻¹ is 81% as strong as the strongest, so a small error could make them change places.", "In the vibration at 409 cm⁻¹, with the largest move of an atom taken as 0.1 Å, the first-order changes of length include +0.01 to +0.02 Å for Se–O (1.70 to 1.72 Å long) and 0.00 to +0.06 Å for Sn–O (2.05 to 2.06 Å long).", "For the three strongest lines above 50 cm⁻¹, the sites with at least 15% of the kinetic energy are: O1 (58%), O3 (20%) and O2 (18%) in the Ag line at 409 cm⁻¹; O3 (58%), Se (18%) and O2 (16%) in the Ag line at 510 cm⁻¹; O3 (43%), Se (36%) and O1 (18%) in the Ag line at 270 cm⁻¹. An element's sites are numbered in the structure's order.", "A separate calculation of its harmonic spectrum, by frozen waves, found no imaginary mode at its own wavevectors."]}, "run_times": {"this_property": ["r²SCAN DFPT Γ-point phonons, permittivity and Born charges with their ground state (18 atoms, 40 k-points, further k-points of its own for the field's response): 45 s on 16 vCPUs (AMD EPYC).", "r²SCAN DFPT Raman tensors and χ⁽²⁾ with their ground state (18 atoms, 24 k-points, 45-point k-mesh for the density and further k-points of its own for the field's response): 82 s on 16 vCPUs (AMD EPYC).", "Together these used 34 vCPU-minutes."]}}